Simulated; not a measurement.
{"formula": "Ti4Ir2Cu3", "space_group": "P-3m1", "property": "Mössbauer parameters", "of": {"nucleus": "193Ir"}, "method": {"name": "r²SCAN", "program": "dft", "known_error": "These runs use the DFT code's usual PAW data, as the ground state did."}, "notes": ["The hyperfine field rests on the calculated magnetic order, leaves out its orbital and dipolar parts, which can be as large, and isn't given as a value. It has hardly been tested at this nucleus, and may be several times off.", "Spin–orbit coupling is left out, which can move the gradients at and beside Ir. In our tests it moved some heavy elements' by next to nothing, and Bi's in Bi₂Se₃ by over half.", "The gradients are those of the magnetic state, whose order, uneven filling of the orbitals or slight distortion can give a site a gradient or an asymmetry that the structure's symmetry forbids.", "The remaining notes are on the crystal's structure and ground state.", "r²SCAN can give a metal moments that are too large, or that the real one lacks, and can choose the wrong order."], "caution": "The crystal's structure or ground state is in some doubt; see the notes after the results.", "structure": {"cell": {"a": 4.284, "c": 8.172}, "sites": [["Ti", "2c", 0, 0, 0.337], ["Ti", "2d", "1/3", "2/3", 0.1129], ["Ir", "2d", "1/3", "2/3", 0.7961], ["Cu", "1a", 0, 0, 0], ["Cu", "2d", "1/3", "2/3", 0.4676]], "relaxed_in": "r²SCAN", "starting_structure": "a calculated one from the Alexandria database"}, "values": {"sites": {"Ir": {"isomer_shift_mm_per_s": 2.42, "quadrupole_splitting_mm_per_s": 0.96, "Vzz_1e21_V_per_m2": 6.24, "asymmetry": 0.07, "Vzz_axis": "along c (along its bonds to Cu and Ti)", "contact_hyperfine_field_T": null}}}, "ground_state": {"method": "r²SCAN", "program": "dft", "energy_above_hull_meV_per_atom": 67, "magnetic_order": "antiferromagnetic"}, "notes_on_the_results": {"notes": ["The parameters are for atoms at rest. Velocities are for the γ ray of 73 keV. The splitting has the sign of eQVzz, for the ground level's tabulated quadrupole moment Q of +751 mb (Stone, IAEA, INDC(NDS)-0833, 2021).", "At Ir the calculation gives a contact hyperfine field of size 2.3 T.", "By Löwdin's projections in the DFT code, Ir's d orbitals hold 8.02 electrons, and dxy + dx²−y² − (dxz + dyz)/2 − dz² is −0.01, with z along the axis of Vzz. These counts move charge from anions to cations, so they compare only between sites with like neighbours, and to about 0.03 electron. A positive imbalance makes Vzz more positive, but uneven p orbitals, which aren't counted, often outweigh it.", "The isomer shift is against Ir metal, from the density at the nucleus by a straight line that is fitted to the measured shifts of 7 sites. So few sites make the known error itself unsure, and five of them are complex ions, which we calculated in salts of our own choice.", "The remaining notes are on the crystal's structure and ground state.", "The crystal's relaxation moved far from the starting structure.", "The crystal's relaxation began in space group C2/m with 9 atoms in the primitive cell, and ended within 0.03 Å of the higher symmetry of space group P-3m1."]}, "run_times": {"this_property": ["r²SCAN single point with electric field gradients (18 atoms, 800 k-points, spin-polarised): 3.6 min on 16 vCPUs (Intel Xeon).", "r²SCAN single point with electric field gradients on a coarser k-mesh as a check (18 atoms, 405 k-points, spin-polarised): 3.4 min on 16 vCPUs (Intel Xeon).", "r²SCAN single point (18 atoms, 384 k-points, spin-polarised): 73 s on 16 vCPUs (AMD EPYC).", "Together these used 2.2 vCPU-hours."]}}